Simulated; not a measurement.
{"material": "amorphous Si₀.₆Sc₀.₄O₁.₈ on GaN", "family": "amorphous insulators on GaN and silicon carbide", "design": {"channel": "GaN", "host": "Si", "guest": "Sc", "share": 0.4, "nitrogen": 0}, "what": "band alignment of amorphous Si₀.₆Sc₀.₄O₁.₈ on GaN(0001)", "method": "The line-up is the mean of 10 stacks in r²SCAN, and the insulator's edges are the median of 6 vibrating cells in dielectric-dependent PBE0. All were quenched with the learned potential PET-MAD. The channel's edges are HSE06's, with spin–orbit coupling. The code is our DFT code, but for the channel's lattice and spin–orbit shift and the permittivity, which are VASP's. The interfaces are abrupt, with no interlayer. A stack has a gap if r²SCAN gives it over 0.3 eV at its one k-point. The others are averaged in, and the barriers are unsound if they are the majority. The optical permittivity is from r²SCAN in VASP.", "check_against_measurements": {"summary": "Barriers for holes were compared with 18 photoemission values from three groups, mostly of simple oxides on GaN. A change of insulator within one group's values was 0.63 eV off, against 1.03 eV for predicting no change, but among the metal oxides alone it was hardly better than predicting no change. Barriers for electrons failed the same check (1.6 eV off, no better than no change), and oxynitrides, the interface's own dipole and the other properties are unchecked.", "properties": {"barrier for holes": {"bar": "missed, with an error in a change of 0.63 eV, where 0.5 was allowed and predicting no change gives 1.03", "least_change_taken_as_resolved": "0.65 eV"}}, "failed": {"barrier for electrons": "an error in a change of 1.63 eV, against a bar of 0.50 and 1.60 for predicting no change"}}, "known_limit": "Against 12 measured cases on GaN and SiC, ten of this method's conduction edges were within about 0.8 eV, as often high as low. MgO's was about 3 eV too low, and that of an oxide of Al and Ti 1.5 eV too high. So a change in the barrier for electrons between insulators was no better than predicting none.", "caveats": ["By our own rule, a cell is partly crystallised if its cations' strongest Bragg peak is over half a perfect crystal's. Glassy ones have 0.15 to 0.4 of it, and some lie between.", "The hybrid's gaps of these glasses can miss those of real films by about 2 eV either way. Silica's is 9.9 eV against a measured 8.9 (Afanas'ev and Stesmans, 2000), and MgO's barriers on GaN are 2.3 eV for holes and 0.1 for electrons, against a measured 1.2 and 2.8 (Supardan and colleagues, 2019)."], "against_photoemission": "This very pair wasn't compared. In the check's SiO₂ on GaN, the barrier for holes is within 0.1 eV of the median of 2 series of measurements (whose values span 1.2 eV). This design may miss by another amount.", "percent_of_stacks_with_a_gap": 100.0, "channel_gap_ev": 3.154, "values": {"electron_barrier_ev": 3.223, "hole_barrier_ev": 1.475, "insulator_gap_ev": 7.853, "density_g_cm3": 2.682, "optical_permittivity": 2.716}, "standard_errors_of_sampling": {"electron_barrier_ev": 0.112, "hole_barrier_ev": 0.11, "insulator_gap_ev": 0.087, "density_g_cm3": 0.024, "optical_permittivity": 0.021}, "partly_crystallised_but_counted_with_the_rest": {"stacks": "0 of 10", "cells_of_the_glass": "0 of 6"}, "definitions": "The barrier for holes is the channel's valence edge less the insulator's, and that for electrons is the insulator's conduction edge less the channel's. By our own rule, the glass's valence edge passes over one filled level for every 20 anions, which in oxides usually puts it 0.2 to 0.7 eV under the highest, and with nitrogen can put it further. Its conduction edge passes over up to as many empty levels that are spread over fewer than ten atoms.", "run_times": ["r²SCAN and HSE06 on the channel's crystal in our DFT code (4 atoms): 11 s on 16 vCPUs (Intel Xeon).", "melt, quench and vibrations of the glass with PET-MAD, 6 runs (112 atoms): 978 to 3,005 s each on 4 vCPUs (AMD EPYC, Intel Xeon).", "r²SCAN relaxation of the glass in our DFT code, 6 runs (112 atoms): 117 to 459 s each on 16 vCPUs (AMD EPYC).", "levels of the glass in our DFT code, once with HSE06 and twice with dielectric-dependent PBE0, 6 runs (112 atoms): 226 to 379 s each on 16 vCPUs (AMD EPYC, Intel Xeon).", "melt and quench of the insulator on the channel with PET-MAD, 10 runs (289 atoms): 1,068 to 1,931 s each on 16 vCPUs (AMD EPYC, Intel Xeon).", "r²SCAN relaxation of the stack in our DFT code, 10 runs (379 atoms): 428 to 923 s each on 16 vCPUs (AMD EPYC, Intel Xeon)."]}